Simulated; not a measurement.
{"formula": "Mo2N", "space_group": "R-3m", "property": "plasma frequency and Fermi velocity", "method": {"name": "r²SCAN", "program": "The DFT code and BoltzTraP2 26.3.1", "known_error": "In our tests on 28 metals, its plasma frequencies missed the measured ones by 13% in the median and were mostly too high, most of all in the magnets Fe and FeSn, at 1.7 and 2.6 times the measured."}, "notes": ["BoltzTraP2 interpolated the bands from 598 irreducible k-points. The sums over the Fermi surface are at 300 K, without spin–orbit coupling. The plasma frequency is Drude's, unscreened. All electrons are taken to have one mean free path λ, which isn't calculated. Correlations that make electrons heavier are left out."], "caution": "The crystal's structure or ground state is in some doubt; see the notes after the results.", "values": {"plasma_frequency_eV": 4.65, "rms_fermi_velocity_1e5_m_per_s": 4.31, "resistivity_times_mean_free_path_1e-16_ohm_m2": 10.4, "lowest_plasma_frequency_eV": 3.9, "highest_plasma_frequency_eV": 4.98, "resistivity_times_mean_free_path_along_best_axis_1e-16_ohm_m2": 9.36, "resistivity_times_mean_free_path_along_worst_axis_1e-16_ohm_m2": 13.2}, "structure": {"cell": {"a": 2.88, "c": 14.975}, "sites": [["Mo", "6c", 0, 0, 0.2428], ["N", "3a", 0, 0, 0]], "relaxed_in": "r²SCAN", "starting_structure": "a calculated one from the Materials Project"}, "ground_state": {"method": "r²SCAN", "program": "dft", "energy_above_hull_meV_per_atom": 60, "magnetic_order": "none"}, "notes_on_the_results": {"notes": ["The plasma frequency is 4.98 eV in the ab plane and 3.90 along c, with a root mean square of 4.65. On their own k-mesh, these sums have 0.53 states per eV and atom at the Fermi level.", "The resistivity times λ is 9.36 × 10⁻¹⁶ Ω m² in the ab plane and 13.2 along c, with a harmonic mean of 10.4.", "The remaining notes are on the crystal's structure and ground state.", "Another structure of this formula, one built by analogy with a form of Tc₂N, in space group P6_3/mmc, lies 41 meV per atom below the crystal.", "Another structure of this formula, a measured one (COD 1541975) in space group I4_1/amd, lies 15 meV per atom below the crystal."]}, "run_times": {"this_property": ["r²SCAN single point with band energies, 3 runs (3 atoms, 1,372 k-points): from 7 s (bands at 213 k-points) to 9 s (bands at 320 k-points) on 4 vCPUs (AMD EPYC), summing to 24 s.", "BoltzTraP2, band interpolation and Boltzmann transport, 2 runs (3 atoms, 4 bands): 7 s (213 irreducible k-points) and 7 s (598 irreducible k-points) on 4 vCPUs (Intel Xeon).", "Together these used 2.5 vCPU-minutes."]}}